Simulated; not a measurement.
{"formula": "Sc5AlSn3", "space_group": "P6_3/mcm", "property": "Mössbauer parameters", "of": {"nucleus": "119Sn"}, "method": {"name": "r²SCAN", "program": "dft", "known_error": "In our tests its isomer shifts missed 27 measured ones by 0.12 mm/s on average, and its splittings were typically a quarter off, and too large for tin(II)."}, "notes": ["The parameters are for atoms at rest. Velocities are for the γ ray of 23.87 keV. The splitting has the sign of eQVzz, for the excited level's tabulated quadrupole moment Q of −132 mb (Stone, IAEA, INDC(NDS)-0833, 2021).", "The hyperfine field rests on the calculated magnetic order, leaves out its orbital and dipolar parts, and isn't given as a value. At Sb in Pd₂MnSb it was 15% too large (Phys. Rev. C 13, OSTI 7362589).", "The isomer shift is against CaSnO₃ or SnO₂, from the density at the nucleus by a straight line that is fitted to the measured shifts of 27 sites. How well it ranks similar crystals hasn't been tested.", "Spin–orbit coupling is left out, which can move the gradients at and beside Sn. In our tests it moved some heavy elements' by next to nothing, and Bi's in Bi₂Se₃ by over half.", "The gradients are those of the magnetic state, whose order, uneven filling of the orbitals or slight distortion can give a site a gradient or an asymmetry that the structure's symmetry forbids.", "Where the asymmetry is near 1, the signs and Vzz's axis say little."], "caution": "The crystal's structure or ground state is in some doubt; see the notes after the results.", "structure": {"cell": {"a": 8.675, "c": 6.093}, "sites": [["Sc", "4d", "1/3", "2/3", 0], ["Sc", "6g", 0.2696, 0, 0.25], ["Al", "2b", 0, 0, 0], ["Sn", "6g", 0.6176, 0, 0.25]], "relaxed_in": "r²SCAN", "starting_structure": "a calculated one from the Open Quantum Materials Database"}, "values": {"sites": {"Sn": {"isomer_shift_mm_per_s": 1.8, "quadrupole_splitting_mm_per_s": 0.83, "Vzz_1e21_V_per_m2": 8.66, "asymmetry": 1.0, "contact_hyperfine_field_T": null}}}, "ground_state": {"method": "r²SCAN", "program": "dft", "energy_above_hull_meV_per_atom": 52, "magnetic_order": "antiferromagnetic", "kind_of_order_is_decided_in_this_method": false}, "notes_on_the_results": {"notes": ["At Sn the asymmetry is so near 1 that the quadrupole splitting and Vzz have no sign.", "At Sn the calculation gives a contact hyperfine field of zero.", "By Löwdin's projections, Sn's valence shell holds 1.42 s and 3.33 p electrons, of which the p orbital along the axis of Vzz holds 1.05 electrons, and the two across it 1.14 each on average. These counts move charge from anions to cations, so they compare only between sites with like neighbours, and to about 0.03 electron. In our tests an imbalance of under 0.2 electron followed the gradient poorly. In a few test crystals an s electron was worth about +3.6 mm/s of shift, and a p electron −0.4.", "The remaining notes are on the crystal's structure and ground state.", "The magnetic order is undecided, since the lowest states are too close to rank with confidence. DFT often gives a metal weak moments that the real one lacks, so this one's may not be real."]}, "run_times": {"this_property": ["r²SCAN single point with electric field gradients, 2 runs (18 atoms, spin-polarised): 1.7 min (288 k-points) and 2.5 min (704 k-points) on 16 vCPUs (AMD EPYC).", "r²SCAN single point (18 atoms, 288 k-points, spin-polarised): 2.1 min on 16 vCPUs (AMD EPYC).", "Together these used 1.7 vCPU-hours."]}}